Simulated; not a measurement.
{"formula": "Bi12SnO20", "space_group": "I23", "property": "core-level binding energy in X-ray photoemission", "of": {"line": "Bi 4f7/2"}, "method": {"name": "HSE06 without the valence electrons' spin–orbit coupling, with a core electron taken out of one atom in a supercell of 33 atoms, and the valence electrons relaxed (ΔSCF)", "program": "dft", "known_error": "In our tests without moments, this calculation in HSE06 put 15 measured lines of elements past Ti too low by 0.4 to 2.8 eV, so only differences between one element's crystals should be set against measurements."}, "notes": ["The hole leaves the supercell charged. The DFT code adds 0.45 eV for its periodic images, with the electrons' permittivity of 5.7 that it gives in r²SCAN.", "Counted from the valence band's top, an energy tells as much of that top as of the atom's charge, and a spectrum that is counted from the Fermi level would lie higher.", "The energies are the calculation's own, with no measured line to set their scale. In the supercell, the DFT code's search for a lower state of the electrons was off. Satellites, vibrations and surfaces are left out.", "The remaining notes are on the crystal's structure and ground state.", "With spin–orbit coupling a gap in r²SCAN is usually too narrow, so it needn't be nearer the real one than the gap without."], "caution": "The crystal's structure or ground state is in some doubt; see the notes after the results.", "structure": {"cell": {"a": 10.26}, "sites": [["Bi", "24f", 0.0153, 0.1767, 0.3198], ["Sn", "2a", 0, 0, 0], ["O", "8c", 0.1888, 0.1888, 0.1888], ["O", "8c", 0.3894, 0.3894, 0.3894], ["O", "24f", 0.0119, 0.3661, 0.7455]], "relaxed_in": "r²SCAN", "starting_structure": "a calculated one from the Materials Cloud three-dimensional crystals database, as copied in the data set Massive Atomic Diversity"}, "values": {"binding_energy_from_the_valence_band_top_eV": 155.31, "counted_from": "the valence band's top"}, "ground_state": {"method": "r²SCAN", "program": "dft", "energy_above_hull_meV_per_atom": 16, "magnetic_order": "none"}, "notes_on_the_results": {"notes": ["The same calculation in plain r²SCAN gives 157.00 eV. Part of that difference is the core's own, and alike in all of the element's crystals.", "The remaining notes are on the crystal's structure and ground state.", "The ground state's band edges weren't searched for again with spin–orbit coupling, so its gap with that may be too wide.", "Without spin–orbit coupling, a wide gap in r²SCAN of an oxide of Bi is typically within about 10% of the measured edge of absorption."]}, "run_times": {"this_property": ["HSE06 single point (33 atoms, 2×2×2 k-mesh): 35 s on 16 vCPUs (AMD EPYC).", "r²SCAN DFPT permittivity and Born charges with their ground state (33 atoms, 32 k-points, 32-point k-mesh for the density and further k-points of its own for the field's response): 36 s on 16 vCPUs (AMD EPYC).", "pydefect, image-charge correction: 1 s on 4 vCPUs (AMD EPYC).", "HSE06 ΔSCF core-level binding energy from a ground state and a spin-polarised core-hole run (33 atoms, 2×2×2 k-mesh): 12 min on 16 vCPUs (AMD EPYC).", "r²SCAN single point (33 atoms, 2×2×2 k-mesh): 12 s on 4 vCPUs (AMD EPYC).", "r²SCAN ΔSCF core-level binding energy from a ground state and a spin-polarised core-hole run (33 atoms, 2×2×2 k-mesh): 25 s on 16 vCPUs (AMD EPYC).", "Together these used 3.6 vCPU-hours."]}}